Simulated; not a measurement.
{"subject": "Diffusion of C as an interstitial along the coincidence interface of NiAl(110) with two sheets of graphene", "series": ["Interstitials diffusing along the coincidence interface of NiAl(110) with two sheets of graphene, in which the moving element changes", "Diffusion of C as an interstitial along interfaces of NiAl (CsCl type), in which the liner or cap changes"], "method": "Plane-wave PAW r²SCAN+rVV10, at a cutoff of 480 eV, with no spin–orbit coupling, zero-point energy, tunnelling or entropy. The periodic cell has 188 sites and one defect, 8.6 Å from its images. Its size is fixed, as are the atoms at its second interface, 13.7 Å away through the NiAl and 7.0 Å on the other side. The sheets were kept from sliding as a whole. The perfect crystal's cell has 128 sites, and meshes that are about as dense. A learned potential proposed the defect's forms and the hops between them, some of several atoms at once, from 4.5 Å into the NiAl, where heights are negative, to 1.0 Å beyond the interface. The guest wasn't tried on the sites of the C or inside that, where it may lie lower. An optimiser of ours then relaxed on r²SCAN+rVV10's forces the forms that might be lowest, and the forms and saddles of the lowest routes, aiming at 0.03 eV/Å, on 5 k-points and with a Gaussian smearing of 0.25 eV. Those runs had no spin. For some lesser hop it found only a path that stays under the route's top, and no saddle. Hops in which atoms pass from site to site in a ring round the cell, or that take an antisite about half its width from the rest of the defect, were left out. Each relaxed hop was traced from end to end, in steps that move no atom by more than about 1 Å, so a short one may have no points but its ends and its top. No frequencies were calculated. Each energy is a single point on 29 k-points, with a search for lower electronic states, extrapolated from a smearing of 0.15 eV. There the program solves a few k-points and interpolates to the rest, and the search's trials take a coarser mesh. The other methods are such single points on r²SCAN+rVV10's deciding structures, on 29 k-points, scaled to their own volume of NiAl: rev-vdW-DF2 (390 eV, lengths × 1.0083) and RPBE+D4 (390 eV, lengths × 0.9979). Lengths, charges and moments are r²SCAN+rVV10's. A route is a chain of hops that carries C on without end, at least partly along the named direction, and its migration barrier is its highest point over that defect's lowest form. Each migration barrier counts from the lowest state in its own cell, so where the interface binds the mover it can have a higher one than the crystal and still carry more.", "known_errors": "In random cases without a gap, a second search, twice as hard and on another potential, changed the easiest direction's value by 0.03 eV on average (2% of the mean value), and by over 0.1 eV in 4 of 32, and the other direction's by 0.02 eV on average (1% of the mean value), and by over 0.1 eV in 3 of 32. In tests, mostly of metals' grain boundaries, a new search in a cell of about twice the area changed the easiest direction's value by 0.15 eV on average (8% of the mean value), and by over 0.1 eV in 7 of 12, and the other direction's by 0.13 eV on average (6% of the mean value), and by over 0.1 eV in 3 of 11. One ordered boundary or interface at 0 K isn't a real one, which is more disordered and has many routes.", "lab_check": "This sort missed its lab check, of activation energies along wires' interfaces. Differences between liners or caps were off by 0.39 eV, or 128% of their measured size. Real liners and caps are often amorphous, and ours are crystals.", "clean_interface": {"method": "r²SCAN+rVV10", "surface_cells_of_wire_and_partner": [9, 20], "angle_between_their_shortest_lattice_vectors_deg": 30.0, "wire_strain_percent": 0, "partner_principal_strains_percent": [0.8, -1.2], "wire_thickness_A": 13.7, "partner_thickness_A": 7.0, "wire_atoms_in_a_full_layer": 18, "wire_atoms_added_at_the_interface": 0, "wires_outer_layers": [{"atoms": 18, "spacing_from_the_partners_first_layer_A": 3.64}], "pairs_across_the_interface": {"Al-C": {"shortest_A": 3.58}, "Ni-C": {"shortest_A": 3.73}}, "work_of_separation_J_m2": 0.39, "work_of_parting_one_layer_within_the_wire_J_m2": 4.08, "found_by": "learned potentials' searches over translations and the number of the wire's formula units, with the lowest forms relaxed in r²SCAN+rVV10. The orientation and termination were chosen, and the interface was kept sharp."}, "in_the_perfect_crystal": [{"defect": "C as an interstitial", "searched": {"PET-MAD": {"starts": 23, "forms": 2, "paths": 14}, "r²SCAN+rVV10": {"forms": 2, "paths": 2}}, "forms": [{"form": "A", "C": {"neighbours_A": {"Al": [1.85, 1.85], "Ni": [1.95, 1.95, 1.95, 1.95]}, "next_atom_beyond_those_A": 3.21, "Voronoi_volume_A3": 7.0}, "over_the_lowest_form_eV": {"r²SCAN+rVV10": 0.0}}, {"form": "B", "C": {"neighbours_A": {"Ni": [1.8, 1.8], "Al": [2.03, 2.03, 2.03, 2.03]}, "next_atom_beyond_those_A": 3.24, "Voronoi_volume_A3": 7.4, "Bader_charge_e": -2.45}, "over_the_lowest_form_eV": {"r²SCAN+rVV10": 0.06}}], "main_hops": [{"hop": 1, "between_forms": ["B", "A"], "atoms_that_move_A": [["C", 1.43]], "C_at_the_top": {"neighbours_A": {"Ni": [1.84, 1.84], "Al": [1.92, 1.92]}, "next_atom_beyond_those_A": 2.4, "Voronoi_volume_A3": 7.8, "Bader_charge_e": -2.1}, "top_over_its_two_ends_eV": {"r²SCAN+rVV10": [0.37, 0.43]}, "top_over_the_lowest_form_eV": {"r²SCAN+rVV10": 0.43}}], "lowest_route_in_any_direction": {"hops_in_a_repeat": 2, "repeat_A": 2.86, "highest_hop": 1, "migration_barrier_eV": {"r²SCAN+rVV10": 0.43, "rev-vdW-DF2": 0.41, "RPBE+D4": 0.38}}}], "at_the_interface": [{"defect": "C as an interstitial", "searched": {"PET-MAD": {"starts": 186, "forms": 53, "paths": 646}, "r²SCAN+rVV10": {"forms": 15, "paths": 12, "further_tops_looked_at": 40}}, "forms": [{"form": "A", "C": {"height_A": -1.4, "neighbours_A": {"Ni": [1.79, 1.79], "Al": [2.05, 2.05, 2.33]}, "next_atom_beyond_those_A": 3.24, "Voronoi_volume_A3": 11.3, "Bader_charge_e": -1.91}, "over_the_lowest_form_eV": {"r²SCAN+rVV10": 0.0}}, {"form": "B", "C": {"height_A": -1.41, "neighbours_A": {"Ni": [1.79, 1.79], "Al": [2.05, 2.05, 2.33]}, "next_atom_beyond_those_A": 3.35, "Voronoi_volume_A3": 11.3, "Bader_charge_e": -1.92}, "over_the_lowest_form_eV": {"r²SCAN+rVV10": 0.01}}, {"form": "C", "C": {"height_A": -1.41, "neighbours_A": {"Ni": [1.79, 1.79], "Al": [2.05, 2.05, 2.33]}, "next_atom_beyond_those_A": 3.32, "Voronoi_volume_A3": 11.3, "Bader_charge_e": -1.92}, "over_the_lowest_form_eV": {"r²SCAN+rVV10": 0.02}}, {"form": "D", "C": {"height_A": -1.42, "neighbours_A": {"Al": [1.84, 1.84], "Ni": [1.94, 1.94, 2.29]}, "next_atom_beyond_those_A": 3.27, "Voronoi_volume_A3": 11.0}, "over_the_lowest_form_eV": {"r²SCAN+rVV10": 0.91}}, {"form": "E", "C": {"height_A": -1.43, "neighbours_A": {"Al": [1.84, 1.84], "Ni": [1.94, 1.94, 2.28]}, "next_atom_beyond_those_A": 3.31, "Voronoi_volume_A3": 10.9}, "over_the_lowest_form_eV": {"r²SCAN+rVV10": 0.91}}, {"form": "F", "C": {"height_A": -1.42, "neighbours_A": {"Al": [1.84, 1.84], "Ni": [1.94, 1.95, 2.29]}, "next_atom_beyond_those_A": 3.28, "Voronoi_volume_A3": 11.0}, "over_the_lowest_form_eV": {"r²SCAN+rVV10": 0.91}}, {"form": "G", "C": {"height_A": -1.44, "neighbours_A": {"Al": [1.84, 1.84], "Ni": [1.94, 1.94, 2.28]}, "next_atom_beyond_those_A": 3.41, "Voronoi_volume_A3": 10.9}, "over_the_lowest_form_eV": {"r²SCAN+rVV10": 0.93}}, {"form": "H", "C": {"height_A": -2.43, "neighbours_A": {"Ni": [1.89, 1.89, 2.05, 2.06], "Al": [1.93, 1.97]}, "next_atom_beyond_those_A": 3.12, "Voronoi_volume_A3": 8.0, "Bader_charge_e": -1.88}, "atoms_between_sites": ["Al", "C"], "over_the_lowest_form_eV": {"r²SCAN+rVV10": 1.08}}, {"form": "I", "C": {"height_A": -2.43, "neighbours_A": {"Ni": [1.89, 1.89, 2.06, 2.06], "Al": [1.93, 1.96]}, "next_atom_beyond_those_A": 3.11, "Voronoi_volume_A3": 8.0, "Bader_charge_e": -1.89}, "atoms_between_sites": ["Al", "C"], "over_the_lowest_form_eV": {"r²SCAN+rVV10": 1.09}}], "main_hops": [{"hop": 1, "between_forms": ["H", "G"], "atoms_that_move_A": [["C", 1.98], ["Al", 0.81]], "C_at_the_top": {"height_A": -1.74, "neighbours_A": {"Ni": [1.81, 1.97, 2.04], "Al": [1.94, 2.15]}, "next_atom_beyond_those_A": 2.67, "Voronoi_volume_A3": 10.2, "Bader_charge_e": -1.65}, "top_over_its_two_ends_eV": {"r²SCAN+rVV10": [0.68, 0.83]}, "top_over_the_lowest_form_eV": {"r²SCAN+rVV10": 1.75}}, {"hop": 2, "between_forms": ["H", "D"], "atoms_that_move_A": [["C", 2.0], ["Al", 0.81]], "C_at_the_top": {"height_A": -1.72, "neighbours_A": {"Ni": [1.86, 2.03, 2.14, 2.3], "Al": [1.96, 2.06]}, "next_atom_beyond_those_A": 2.98, "Voronoi_volume_A3": 10.3, "Bader_charge_e": -1.71}, "top_over_its_two_ends_eV": {"r²SCAN+rVV10": [0.68, 0.85]}, "top_over_the_lowest_form_eV": {"r²SCAN+rVV10": 1.76}}, {"hop": 3, "between_forms": ["F", "C"], "atoms_that_move_A": [["C", 2.46]], "C_at_the_top": {"height_A": -1.69, "neighbours_A": {"Ni": [1.87, 2.04, 2.14, 2.31], "Al": [1.96, 2.06]}, "next_atom_beyond_those_A": 3.0, "Voronoi_volume_A3": 10.4, "Bader_charge_e": -1.71}, "top_over_its_two_ends_eV": {"r²SCAN+rVV10": [0.85, 1.75]}, "top_over_the_lowest_form_eV": {"r²SCAN+rVV10": 1.76}}, {"hop": 4, "between_forms": ["I", "D"], "atoms_that_move_A": [["C", 2.0]], "C_at_the_top": {"height_A": -1.75, "neighbours_A": {"Ni": [1.8, 1.97, 2.05], "Al": [1.93, 2.17]}, "next_atom_beyond_those_A": 2.72, "Voronoi_volume_A3": 10.3, "Bader_charge_e": -1.64}, "top_over_its_two_ends_eV": {"r²SCAN+rVV10": [0.68, 0.86]}, "top_over_the_lowest_form_eV": {"r²SCAN+rVV10": 1.76}}, {"hop": 5, "between_forms": ["C", "D"], "atoms_that_move_A": [["C", 2.47]], "C_at_the_top": {"height_A": -1.0, "neighbours_A": {"Ni": [1.72], "Al": [1.9, 2.12]}, "next_atom_beyond_those_A": 2.48, "Voronoi_volume_A3": 13.3, "Bader_charge_e": -1.56}, "top_over_its_two_ends_eV": {"r²SCAN+rVV10": [1.78, 0.89]}, "top_over_the_lowest_form_eV": {"r²SCAN+rVV10": 1.8}}, {"hop": 6, "between_forms": ["B", "E"], "atoms_that_move_A": [["C", 2.48]], "C_at_the_top": {"height_A": -0.99, "neighbours_A": {"Ni": [1.72], "Al": [1.9, 2.13]}, "next_atom_beyond_those_A": 2.48, "Voronoi_volume_A3": 13.3, "Bader_charge_e": -1.56}, "top_over_its_two_ends_eV": {"r²SCAN+rVV10": [1.79, 0.89]}, "top_over_the_lowest_form_eV": {"r²SCAN+rVV10": 1.8}}], "lowest_route_along_[001]": {"hops_in_a_repeat": 6, "repeat_A": {"[001]": 8.57, "[1-10]": 0.0}, "highest_hop": 5, "migration_barrier_eV": {"r²SCAN+rVV10": 1.8, "rev-vdW-DF2": 1.6, "RPBE+D4": 1.53}}, "lowest_route_along_[1-10]": {"hops_in_a_repeat": 14, "repeat_A": {"[001]": 0.0, "[1-10]": 12.12}, "highest_hop": 6, "migration_barrier_eV": {"r²SCAN+rVV10": 1.8, "rev-vdW-DF2": 1.6, "RPBE+D4": 1.54}}}], "result": {"in the perfect crystal": {"migration_barrier_eV": {"r²SCAN+rVV10": 0.43, "rev-vdW-DF2": 0.41, "RPBE+D4": 0.38}}, "along [001]": {"migration_barrier_eV": {"r²SCAN+rVV10": 1.8, "rev-vdW-DF2": 1.6, "RPBE+D4": 1.53}}, "along [1-10]": {"migration_barrier_eV": {"r²SCAN+rVV10": 1.8, "rev-vdW-DF2": 1.6, "RPBE+D4": 1.54}}, "segregation_energy_eV_negative_if_bound": {"r²SCAN+rVV10": -2.17, "rev-vdW-DF2": -1.83, "RPBE+D4": -1.9}, "easiest_top_over_the_lowest_state_in_the_perfect_crystal_eV": {"r²SCAN+rVV10": -0.37, "rev-vdW-DF2": -0.23, "RPBE+D4": -0.37}, "easiest_direction_less_the_perfect_crystal_eV": {"r²SCAN+rVV10": 1.37, "rev-vdW-DF2": 1.19, "RPBE+D4": 1.15}, "agreement": "The methods agree on the sign. In r²SCAN+rVV10, rev-vdW-DF2 and RPBE+D4 the migration barrier is higher along the interface. They span 0.22 eV, or 16% of the largest.", "with_the_segregation_energy_counted": {"about": "That difference plus the segregation energy is the change in the activation energy of the flux that this defect carries, while it's dilute and in equilibrium with the perfect crystal. A strongly bound one soon fills its sites, and then gains less. Another defect may carry more.", "easiest_direction_less_the_perfect_crystal_eV": {"r²SCAN+rVV10": -0.8, "rev-vdW-DF2": -0.63, "RPBE+D4": -0.75}, "agreement": "The methods agree on the sign. In r²SCAN+rVV10, rev-vdW-DF2 and RPBE+D4 that flux has a lower activation energy along the interface. They span 0.17 eV, or 21% of the largest."}, "log10_rates": {"about": "The common logarithm of (kT/h) exp(−E/kT), per second, with that migration barrier as E. The prefactor is assumed, and entropies and correlation are left out, so it may be off by a few powers of ten. It's for a defect that is already there.", "at_100_C": {"easiest direction": {"r²SCAN+rVV10": -11.4, "rev-vdW-DF2": -8.7, "RPBE+D4": -7.8, "spread": 3.6}, "perfect crystal": {"r²SCAN+rVV10": 7.1, "rev-vdW-DF2": 7.4, "RPBE+D4": 7.8, "spread": 0.7}}, "at_400_C": {"easiest direction": {"r²SCAN+rVV10": -0.3, "rev-vdW-DF2": 1.2, "RPBE+D4": 1.7, "spread": 2.0}, "perfect crystal": {"r²SCAN+rVV10": 9.9, "rev-vdW-DF2": 10.1, "RPBE+D4": 10.3, "spread": 0.4}}}}, "structures": {"of": "C as an interstitial, at the interface, relaxed in r²SCAN+rVV10", "cell_A": [[8.5725, 0.0, 0.0], [0.0, 12.1234, 0.0], [-4.1205, 0.0, 20.717]], "interface_at_z_A": 10.36, "symbols": "Ni Al Ni Al Ni Al Ni Al Ni Al Ni Al Ni Al Ni Al Ni Al C C C C C C C C C C C C C C C C C C C C C C C C C C C C C C C C C C C C C C C C Ni Al Ni Al Ni Al Ni Al Ni Al Ni Al Ni Al Ni Al Ni Al Ni Al Ni Al Ni Al Ni Al Ni Al Ni Al Ni Al Ni Al Ni Al Ni Al Ni Al Ni Al Ni Al Ni Al Ni Al Ni Al Ni Al Ni Al Ni Al Ni Al Ni Al Ni Al Ni Al Ni Al Ni Al Ni Al Ni Al Ni Al Ni Al Ni Al Ni Al Ni Al Ni Al Ni Al Ni Al Ni Al C C C C C C C C C C C C C C C C C C C C C C C C C C C C C C C C C C C C C C C C C", "lowest_form_A": [[2.26, 12.11, 19.26], [3.7, 2.01, 19.08], [2.27, 4.03, 19.25], [3.7, 6.05, 19.07], [2.27, 8.07, 19.25], [3.7, 10.09, 19.08], [-3.45, 12.11, 19.26], [-2.02, 2.01, 19.08], [-3.45, 4.03, 19.26], [-2.02, 6.05, 19.07], [-3.45, 8.07, 19.26], [-2.02, 10.09, 19.08], [-0.59, 12.11, 19.25], [0.84, 2.01, 19.08], [-0.59, 4.03, 19.25], [0.84, 6.05, 19.08], [-0.59, 8.07, 19.25], [0.84, 10.09, 19.08], [-0.82, 1.2, 15.52], [-0.1, 2.41, 15.52], [-0.82, 3.62, 15.52], [-0.1, 4.84, 15.52], [-0.82, 6.05, 15.52], [-0.1, 7.26, 15.52], [-0.82, 8.47, 15.52], [-0.1, 9.69, 15.52], [-0.82, 10.9, 15.52], [-0.1, 12.11, 15.52], [1.33, 2.41, 15.52], [2.04, 3.62, 15.52], [1.33, 4.84, 15.52], [2.04, 6.05, 15.52], [1.33, 7.26, 15.52], [2.04, 8.47, 15.52], [1.33, 9.69, 15.52], [2.04, 10.9, 15.52], [1.33, 12.11, 15.52], [2.04, 1.2, 15.52], [3.47, 1.2, 15.52], [4.19, 2.41, 15.52], [3.47, 3.62, 15.52], [4.19, 4.84, 15.52], [3.47, 6.05, 15.52], [4.19, 7.26, 15.52], [3.47, 8.47, 15.52], [4.19, 9.69, 15.52], [3.47, 10.9, 15.52], [4.19, 12.11, 15.52], [-2.96, 2.41, 15.52], [-2.24, 3.62, 15.52], [-2.96, 4.84, 15.52], [-2.24, 6.05, 15.52], [-2.96, 7.26, 15.52], [-2.24, 8.47, 15.52], [-2.96, 9.68, 15.52], [-2.24, 10.9, 15.52], [-2.96, 12.11, 15.52], [-2.24, 1.2, 15.52], [6.39, 2.01, 0.47], [7.81, 4.03, 0.45], [6.38, 6.05, 0.48], [7.81, 8.07, 0.45], [6.39, 10.09, 0.47], [7.82, 12.11, 0.45], [0.67, 2.01, 0.47], [2.1, 4.03, 0.45], [0.67, 6.05, 0.48], [2.1, 8.07, 0.45], [0.67, 10.09, 0.47], [2.1, 12.11, 0.45], [3.53, 2.01, 0.47], [4.96, 4.03, 0.45], [3.53, 6.05, 0.48], [4.96, 8.07, 0.45], [3.53, 10.09, 0.47], [4.96, 12.11, 0.45], [6.38, 4.03, 2.47], [7.8, 6.05, 2.48], [6.38, 8.07, 2.47], [7.82, 10.09, 2.48], [6.39, 12.11, 2.47], [7.82, 2.01, 2.48], [0.67, 4.04, 2.46], [2.11, 6.05, 2.48], [0.67, 8.06, 2.46], [2.1, 10.09, 2.48], [0.67, 12.11, 2.47], [2.1, 2.01, 2.48], [3.54, 4.03, 2.47], [4.96, 6.05, 2.49], [3.54, 8.07, 2.47], [4.96, 10.09, 2.48], [3.53, 12.11, 2.47], [4.96, 2.01, 2.48], [6.36, 6.05, 4.54], [-0.77, 8.07, 4.49], [6.38, 10.1, 4.5], [-0.75, 12.11, 4.5], [6.38, 1.99, 4.5], [-0.77, 4.03, 4.49], [0.67, 6.05, 4.47], [2.11, 8.07, 4.49], [0.67, 10.09, 4.51], [2.1, 12.11, 4.5], [0.67, 2.01, 4.51], [2.11, 4.03, 4.49], [3.55, 6.05, 4.54], [4.96, 8.07, 4.52], [3.54, 10.1, 4.5], [4.96, 12.11, 4.49], [3.54, 1.99, 4.5], [4.96, 4.03, 4.52], [6.4, 8.06, 6.54], [-0.76, 10.1, 6.52], [6.37, 12.11, 6.52], [-0.76, 2.0, 6.52], [6.4, 4.04, 6.53], [-0.72, 6.05, 6.48], [0.67, 8.09, 6.48], [2.11, 10.1, 6.52], [0.67, 12.11, 6.52], [2.11, 2.0, 6.52], [0.67, 4.01, 6.48], [2.07, 6.05, 6.48], [3.52, 8.06, 6.53], [4.96, 10.08, 6.51], [3.54, 12.11, 6.52], [4.96, 2.02, 6.51], [3.52, 4.04, 6.53], [4.96, 6.05, 6.63], [6.37, 10.08, 8.43], [-0.78, 12.11, 8.63], [6.37, 2.02, 8.43], [-0.7, 3.96, 8.63], [6.71, 6.05, 8.54], [-0.69, 8.14, 8.63], [0.68, 10.14, 8.43], [2.13, 12.11, 8.63], [0.67, 1.96, 8.43], [2.04, 3.96, 8.62], [0.67, 6.05, 8.43], [2.04, 8.14, 8.62], [3.54, 10.08, 8.43], [4.96, 12.11, 8.64], [3.54, 2.02, 8.43], [4.96, 4.02, 8.65], [3.22, 6.05, 8.54], [4.96, 8.08, 8.65], [-0.89, 1.2, 12.18], [0.53, 1.2, 12.18], [-0.89, 3.62, 12.18], [0.53, 3.62, 12.18], [-0.89, 6.05, 12.18], [0.53, 6.05, 12.18], [-0.89, 8.47, 12.18], [0.53, 8.47, 12.18], [-0.89, 10.9, 12.18], [0.53, 10.9, 12.18], [1.25, 2.41, 12.18], [2.68, 2.41, 12.18], [1.25, 4.84, 12.18], [2.68, 4.84, 12.18], [1.25, 7.26, 12.18], [2.68, 7.26, 12.18], [1.25, 9.69, 12.18], [2.68, 9.69, 12.18], [1.25, 12.11, 12.18], [2.68, 12.11, 12.18], [3.4, 1.2, 12.18], [4.82, 1.2, 12.18], [3.39, 3.62, 12.18], [4.82, 3.62, 12.18], [3.4, 6.05, 12.19], [4.82, 6.05, 12.19], [3.39, 8.47, 12.18], [4.82, 8.47, 12.18], [3.4, 10.9, 12.18], [4.82, 10.9, 12.18], [5.54, 2.41, 12.18], [-1.61, 2.41, 12.18], [5.54, 4.84, 12.19], [-1.61, 4.84, 12.18], [5.54, 7.26, 12.19], [-1.61, 7.26, 12.18], [5.54, 9.69, 12.18], [-1.61, 9.69, 12.18], [5.54, 12.11, 12.18], [-1.61, 12.11, 12.18], [4.96, 6.05, 8.96]], "top_of_the_easiest_route_A": [[2.26, 12.11, 19.26], [3.7, 2.01, 19.08], [2.27, 4.03, 19.25], [3.7, 6.05, 19.07], [2.27, 8.07, 19.25], [3.7, 10.09, 19.08], [-3.45, 12.11, 19.26], [-2.02, 2.01, 19.08], [-3.45, 4.03, 19.26], [-2.02, 6.05, 19.07], [-3.45, 8.07, 19.26], [-2.02, 10.09, 19.08], [-0.59, 12.11, 19.25], [0.84, 2.01, 19.08], [-0.59, 4.03, 19.25], [0.84, 6.05, 19.08], [-0.59, 8.07, 19.25], [0.84, 10.09, 19.08], [-0.82, 1.2, 15.52], [-0.1, 2.41, 15.52], [-0.82, 3.62, 15.52], [-0.1, 4.84, 15.52], [-0.82, 6.05, 15.52], [-0.1, 7.26, 15.52], [-0.82, 8.47, 15.52], [-0.1, 9.69, 15.52], [-0.82, 10.9, 15.52], [-0.1, 12.11, 15.52], [1.33, 2.41, 15.52], [2.04, 3.62, 15.52], [1.33, 4.84, 15.52], [2.04, 6.05, 15.52], [1.33, 7.26, 15.52], [2.04, 8.47, 15.52], [1.33, 9.69, 15.52], [2.04, 10.9, 15.52], [1.33, 12.11, 15.52], [2.04, 1.2, 15.52], [3.47, 1.2, 15.52], [4.19, 2.41, 15.52], [3.47, 3.62, 15.52], [4.19, 4.84, 15.52], [3.47, 6.05, 15.52], [4.19, 7.26, 15.52], [3.47, 8.47, 15.52], [4.19, 9.69, 15.52], [3.47, 10.9, 15.52], [4.19, 12.11, 15.52], [-2.96, 2.41, 15.52], [-2.24, 3.62, 15.52], [-2.96, 4.84, 15.52], [-2.24, 6.05, 15.52], [-2.96, 7.26, 15.52], [-2.24, 8.47, 15.52], [-2.96, 9.68, 15.52], [-2.24, 10.9, 15.52], [-2.96, 12.11, 15.52], [-2.24, 1.2, 15.52], [6.39, 2.01, 0.47], [7.82, 4.03, 0.45], [6.39, 6.05, 0.47], [7.82, 8.07, 0.46], [6.39, 10.09, 0.48], [7.81, 12.11, 0.45], [0.67, 2.01, 0.47], [2.1, 4.03, 0.45], [0.67, 6.06, 0.47], [2.1, 8.07, 0.46], [0.67, 10.09, 0.48], [2.1, 12.11, 0.45], [3.53, 2.01, 0.47], [4.96, 4.03, 0.44], [3.53, 6.05, 0.48], [4.96, 8.07, 0.46], [3.53, 10.09, 0.47], [4.96, 12.11, 0.45], [6.39, 4.03, 2.45], [7.82, 6.05, 2.48], [6.39, 8.07, 2.49], [7.81, 10.09, 2.49], [6.38, 12.11, 2.46], [7.82, 2.01, 2.48], [0.67, 4.02, 2.45], [2.1, 6.05, 2.48], [0.67, 8.07, 2.48], [2.1, 10.09, 2.48], [0.67, 12.11, 2.46], [2.1, 2.01, 2.48], [3.53, 4.03, 2.46], [4.96, 6.05, 2.48], [3.53, 8.07, 2.48], [4.96, 10.09, 2.48], [3.53, 12.11, 2.46], [4.96, 2.01, 2.47], [6.41, 6.06, 4.49], [-0.74, 8.07, 4.53], [6.36, 10.09, 4.52], [-0.77, 12.11, 4.49], [6.38, 2.01, 4.49], [-0.76, 4.02, 4.48], [0.68, 6.03, 4.49], [2.1, 8.07, 4.52], [0.67, 10.09, 4.5], [2.1, 12.12, 4.49], [0.66, 2.0, 4.51], [2.1, 4.03, 4.49], [3.53, 6.05, 4.51], [4.96, 8.07, 4.53], [3.54, 10.09, 4.51], [4.95, 12.11, 4.49], [3.54, 2.02, 4.49], [4.96, 4.04, 4.48], [6.42, 8.1, 6.57], [-0.78, 10.11, 6.49], [6.34, 12.1, 6.51], [-0.78, 2.02, 6.5], [6.39, 4.03, 6.48], [-0.75, 6.07, 6.5], [0.72, 8.1, 6.61], [2.09, 10.12, 6.48], [0.64, 12.14, 6.5], [2.11, 2.02, 6.5], [0.66, 4.02, 6.49], [2.11, 6.02, 6.53], [3.51, 8.06, 6.56], [4.9, 10.08, 6.6], [3.52, 12.11, 6.49], [4.95, 2.0, 6.5], [3.56, 4.03, 6.5], [5.01, 6.06, 6.49], [6.4, 10.1, 8.43], [-0.84, 12.23, 8.6], [6.34, 2.01, 8.42], [-0.78, 3.99, 8.63], [6.43, 6.05, 8.44], [-0.66, 8.08, 8.7], [0.62, 10.38, 8.4], [2.11, 12.22, 8.6], [0.67, 2.05, 8.41], [2.12, 4.02, 8.59], [0.6, 5.94, 8.41], [2.29, 7.66, 8.76], [3.26, 9.99, 8.53], [4.9, 12.07, 8.62], [3.55, 2.02, 8.42], [5.01, 3.99, 8.65], [3.7, 5.92, 8.41], [5.0, 8.07, 8.63], [-0.89, 1.2, 12.18], [0.53, 1.2, 12.18], [-0.89, 3.63, 12.17], [0.54, 3.63, 12.17], [-0.89, 6.05, 12.19], [0.53, 6.05, 12.19], [-0.89, 8.48, 12.21], [0.54, 8.48, 12.22], [-0.89, 10.9, 12.2], [0.54, 10.9, 12.21], [1.25, 2.41, 12.17], [2.68, 2.41, 12.17], [1.25, 4.84, 12.18], [2.68, 4.84, 12.18], [1.25, 7.26, 12.21], [2.68, 7.26, 12.2], [1.25, 9.69, 12.22], [2.68, 9.69, 12.21], [1.25, 12.11, 12.19], [2.68, 12.11, 12.19], [3.4, 1.2, 12.18], [4.82, 1.2, 12.18], [3.4, 3.63, 12.17], [4.82, 3.63, 12.17], [3.4, 6.05, 12.19], [4.82, 6.05, 12.19], [3.4, 8.48, 12.21], [4.82, 8.48, 12.2], [3.4, 10.9, 12.2], [4.82, 10.9, 12.19], [5.54, 2.41, 12.18], [-1.61, 2.41, 12.18], [5.54, 4.84, 12.18], [-1.61, 4.84, 12.18], [5.54, 7.26, 12.2], [-1.61, 7.26, 12.2], [5.54, 9.69, 12.2], [-1.61, 9.69, 12.2], [5.54, 12.11, 12.18], [-1.61, 12.11, 12.18], [1.12, 9.03, 9.36]]}, "run_times": ["r²SCAN+rVV10 stresses of the perfect crystal, for its lattice, in the DFT code (2 atoms): 11 s on 16 vCPUs (AMD EPYC).", "search for forms and paths on the learned potential PET-MAD (189 atoms): 8,013 s on 16 vCPUs (Intel Xeon).", "r²SCAN+rVV10 relaxations of forms, paths and saddles in the DFT code, 49 runs (129 to 189 atoms): 109 to 9,353 s each on 8 vCPUs (AMD EPYC, AMD EPYC 9755, Intel Xeon, Intel Xeon 6975P-C).", "search for forms and paths on the learned potential PET-MAD, 15 runs (129 to 189 atoms): 3 to 4,508 s each on 8 vCPUs (AMD EPYC, Intel Xeon).", "r²SCAN+rVV10 single point, with a search for lower electronic states, in the DFT code, 16 runs (188 to 189 atoms): 39 to 49 s each on one H100.", "rev-vdW-DF2 stresses of the perfect crystal, for its lattice, in the DFT code (2 atoms): 11 s on 16 vCPUs (AMD EPYC).", "rev-vdW-DF2 single point, with a search for lower electronic states, in the DFT code, 10 runs (128 to 189 atoms): 21 to 29 s each on one H100.", "RPBE+D4 stresses of the perfect crystal, for its lattice, in the DFT code (2 atoms): 8 s on 16 vCPUs (AMD EPYC).", "RPBE+D4 single point, with a search for lower electronic states, in the DFT code, 10 runs (128 to 189 atoms): 19 to 32 s each on one H100.", "r²SCAN+rVV10 single point, with a search for lower electronic states, in the DFT code, 3 runs (129 atoms): 267 to 910 s each on 16 vCPUs (AMD EPYC, Intel Xeon).", "r²SCAN+rVV10 single point, with a search for lower electronic states, in the DFT code (128 atoms): 40 s on one H200."]}